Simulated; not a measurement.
{"formula": "HoCuS2", "space_group": "Pnma", "property": "self-trapping of a carrier as a small polaron", "of": {"carrier": "hole"}, "method": {"name": "r²SCAN supercell at one k-point, searched from several distortions in PBEsol, with the carrier's self-interaction avoided by taking its energy from an orbital of the distorted, neutral cell and its forces from a run with a twentieth of it", "program": "VASP 6.6.1, with our DFT code for the permittivities", "known_error": "In 34 cases in oxides and halides, of which only three were free holes, it agreed with measurement on whether a carrier traps itself."}, "notes": ["The remaining notes are on the crystal's structure and ground state.", "Ho is calculated as trivalent, with its 4f electrons held in the core, so their moment and levels are left out. Its PAW file is pslibrary's, regenerated with an added f projector that was set by agreement with VASP.", "r²SCAN puts Cu's and Ag's filled d levels too high, so such a compound's gap is typically 0.6 to 1.1 eV too narrow, and can close."], "values": {"trapping_energy_eV": 0.0}, "structure": {"cell": {"a": 13.345, "b": 3.925, "c": 6.225}, "sites": [["Ho", "4c", 0.1342, 0.25, 0.0009], ["Cu", "4c", 0.4562, 0.25, 0.1225], ["S", "4c", 0.2965, 0.25, 0.258], ["S", "4c", 0.4606, 0.25, 0.7452]], "relaxed_in": "r²SCAN", "starting_structure": "a measured one from the Crystallography Open Database"}, "ground_state": {"method": "r²SCAN", "program": "our DFT code", "energy_above_hull_meV_per_atom": 0, "magnetic_order_without_4f_moments": "none"}, "notes_on_the_results": {"notes": ["The supercell has 64 atoms, and its images lie 10.0 Å apart. In that cell, at one mean-value k-point, away from Γ, VASP relaxed six starting distortions with PBEsol, in which none bound the hole, and then the likeliest of them with r²SCAN. In r²SCAN, at that k-point, the undistorted cell's highest filled orbital is 58% on Cu and 38% on S, counting only what lies within spheres about the atoms.", "No self-trapped hole was found. From the likeliest starting structure it spread too far to count as localised in both functionals, even when the forces that it exerts on the atoms were artificially increased. So the trapping energy is given as 0. A large polaron, wider than the cell, isn't ruled out.", "A starting distortion around a single atom was calculated for Cu and S, and for no other element. The 4f shell of Ho is frozen, so the hole can't go into it here. If it does in the real crystal, it is trapped more deeply."]}, "run_times": {"this_property": ["Our DFT code, r²SCAN single point (16 atoms, 30 k-points): 13 s on 4 vCPUs (AMD EPYC).", "Our DFT code, r²SCAN DFPT Γ-point phonons, permittivity and Born charges with their ground state (16 atoms, 48 k-points, 384-point k-mesh for the field's response in a reduced basis): 8.2 min on 16 vCPUs (AMD EPYC).", "pydefect, finite-size charge corrections, 3 runs: 2 to 3 s each on 4 vCPUs (AMD EPYC), summing to 8 s."]}}